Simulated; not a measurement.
{"formula": "FeN", "space_group": "F-43m", "property": "relaxed structure and formation energy", "method": {"name": "r²SCAN", "program": "dft", "known_error": "On compounds other than oxides and halides in our tests, it missed measured formation enthalpies by 0.06 eV per atom and volumes by 1.6% on average. Its competing phases and elements may have used one too. Put on one zero, their energies agreed within 0.13 meV per atom in nine of ten, but about one magnetic run in fifty ended in another state."}, "notes": ["A learned potential took the relaxation's first steps, and DFT finished it. No distortion of lower symmetry was looked for, except any that an order of spins or orbitals brings, so the crystal may be unstable against one.", "The hull is built from a list of measured and predicted phases of these elements, in the same method. Most of those were relaxed by a learned potential and then loosely by DFT, which in a few left the potential's cell as it was.", "In our tests the cohesive energies of 22 transition metals missed by 0.4 eV per atom on average, and a compound carries its elements' errors in proportion.", "Its gap is called direct or indirect in the zone of the magnetic cell, which is 4 times as large as the crystal's primitive cell and folds its bands.", "r²SCAN can choose the wrong magnetic order, or give one to a crystal that really has none."], "caution": "Some of these results are doubtful; see the notes after them.", "structure": {"cell": {"a": 4.441}, "sites": [["Fe", "4a", 0, 0, 0], ["N", "4c", 0.25, 0.25, 0.25]], "relaxed_in": "r²SCAN", "before_relaxation": {"source": "a measured one from the Crystallography Open Database", "space_group": "F-43m", "cell": {"a": 4.307}, "sites": [["Fe", "4a", 0, 0, 0], ["N", "4c", 0.25, 0.25, 0.25]]}}, "values": {"formation_energy_eV_per_atom": -0.15, "energy_above_hull_meV_per_atom": 0, "cohesive_energy_eV_per_atom": 4.88, "band_gap_eV": 0.13, "gap_is_direct": false, "least_direct_gap_eV": 0.84, "density_g_per_cm3": 5.3, "volume_Å3_per_atom": 10.95, "magnetic_order": "antiferromagnetic", "kind_of_order_is_decided_in_this_method": true, "net_moment_μB_per_formula_unit": 0.0, "dimensions_of_bonding": 3, "is_polar": false, "nearest_neighbours_Å": {"Fe–N": 1.92}, "neighbours": {"Fe": "4 N at 1.92 Å [FeN₄ tetrahedron]", "N": "4 Fe at 1.92 Å"}, "shortest_distances_of_other_pairs_Å": {"Fe–Fe": 3.14}, "lowest_mixture_of_other_formulas": [{"formula": "Fe4N", "space_group": "Pm-3m", "share_of_atoms": 0.625, "formation_energy_eV_per_atom": -0.06, "structure_is_from": "the Materials Project"}, {"formula": "N2", "space_group": "Pa-3", "share_of_atoms": 0.375, "formation_energy_eV_per_atom": -0.016, "structure_is_from": "the Materials Project"}], "energy_above_that_mixture_meV_per_atom": -106}, "measured": ["Measured at an unlisted temperature: a = 4.307 Å (Suzuki et al., Journal of Alloys and Compounds 201, 11, 1993; COD 1535284). The relaxed volume is 9.6% larger.", "Measurements find no magnetic order, at 4.2 K, by Mössbauer spectroscopy (Hinomura and Nasu, Hyperfine Interactions, 1998).", "Measured: volume 9.99 Å³/atom (diffraction)."], "notes_on_the_results": {"notes": ["Its volume ends 10% larger than in the measured structure from which it began, which is beyond the usual error.", "Through its 4 N, Fe shares corners with 12 Fe (Fe–N–Fe 109°).", "The formation energy is relative to ferromagnetic bcc Fe and N₂ molecules.", "Another structure of this formula, one built by analogy in space group P6_3mc, lies 27 meV per atom above the crystal.", "In its magnetic order, a distortion strains the crystal by up to 0.3%, which is averaged out in the structure that is given.", "Calculated moments can open a gap as narrow as this crystal's in one that is really a metal, as r²SCAN's do in TaSe₂, though a real gap may also be wider."]}, "run_times": {"relaxation_and_ground_state": ["r²SCAN single point, 20 runs: from 2 s (2 atoms, 432 k-points, spin-polarised) to 28 s (8 atoms, 1,024 k-points, spin-polarised, light settings) on 4 vCPUs (Intel Xeon), summing to 3.9 min.", "r²SCAN single point (8 atoms, 3,456 k-points, spin-polarised): 13 s on 16 vCPUs (Intel Xeon).", "r²SCAN relaxation, 7 runs: from 7 s (2 atoms, 17×17×17 k-mesh, 5 steps) to 28 s (4 atoms, 864 k-points, spin-polarised, 9 steps) on 4 vCPUs (Intel Xeon), summing to 1.8 min.", "r²SCAN relaxation, 3 runs (spin-polarised): from 8 s (8 atoms, 600 k-points, 7 steps) to 22 s (8 atoms, 600 k-points, 4 steps) on 16 vCPUs (Intel Xeon), summing to 49 s.", "r²SCAN single point with band energies, 3 runs (8 atoms, 3,456 k-points, spin-polarised): from 12 s (bands at 11 k-points) to 15 s (bands at 164 k-points) on 16 vCPUs (Intel Xeon), summing to 41 s.", "Together these used 50 vCPU-minutes."]}}